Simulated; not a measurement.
{"formula": "LaBi3Se6", "space_group": "P2_1/m", "property": "effective masses", "method": {"name": "r²SCAN+rVV10 without spin–orbit coupling or phonons, as the bare bands' conductivity masses, averaged over each edge's carriers at 300 K", "program": "The DFT code and BoltzTraP2 26.3.1"}, "notes": ["A carrier's mass is the harmonic mean over directions.", "The distance to the next band is the least at one k-point, among the states within 0.1 eV of the edge.", "Spin–orbit coupling on its heavy atoms can change the masses markedly.", "Coordinates of k are in the reciprocal axes of the conventional cell.", "The remaining notes are on the crystal's structure and ground state.", "Without spin–orbit coupling, the gap in r²SCAN+rVV10 of a compound of Pb, Bi or Po can be far wider than the real one, as it is in PbTe and Bi₂Te₃.", "With spin–orbit coupling a gap in r²SCAN+rVV10 is usually too narrow, so it needn't be nearer the real one than the gap without."], "caution": "Some of these results are doubtful; see the notes after them.", "values": {"electron_mass_mₑ": 0.69, "electron_masses_by_direction_mₑ": {"at 6° from the normal to the ab plane": 1.6, "across that direction": 0.54}, "electron_density_of_states_mass_mₑ": 1.1, "effective_density_of_conduction_states_at_300_K_per_cm3": 3.1e+19, "conduction_bottom_at": "zone-boundary point k = (0.5, 0, 0)", "distance_to_the_next_conduction_band_eV": 0.13, "hole_mass_mₑ": 1.1, "hole_masses_by_direction_mₑ": {"along c": 0.55, "along b": 1.1, "normal to the bc plane": 9.9}, "hole_density_of_states_mass_mₑ": 1.4, "effective_density_of_valence_states_at_300_K_per_cm3": 4.1e+19, "valence_top_at": "zone-boundary point k = (0, 0, 0.5)", "distance_to_the_next_valence_band_eV": 0.06}, "structure": {"cell": {"a": 12.213, "b": 4.164, "c": 12.117, "beta": 108.36}, "sites": [["La", "2e", 0.1918, 0.25, 0.0419], ["Bi", "2e", 0.3385, 0.25, 0.4434], ["Bi", "2e", 0.5978, 0.25, 0.1505], ["Bi", "2e", 0.9711, 0.25, 0.6905], ["Se", "2e", 0.1193, 0.25, 0.4758], ["Se", "2e", 0.2439, 0.25, 0.8015], ["Se", "2e", 0.5723, 0.25, 0.3958], ["Se", "2e", 0.6065, 0.25, 0.9229], ["Se", "2e", 0.7701, 0.25, 0.7508], ["Se", "2e", 0.9669, 0.25, 0.1111]], "relaxed_in": "r²SCAN+rVV10", "starting_structure": "a calculated one from the Alexandria database"}, "ground_state": {"method": "r²SCAN+rVV10", "program": "dft", "energy_above_hull_meV_per_atom": 3, "magnetic_order": "none"}, "notes_on_the_results": {"notes": ["The remaining notes are on the crystal's structure and ground state.", "The ground state's band edges weren't searched for again with spin–orbit coupling, so its gap with that may be too wide."], "on_the_method": {"known_error": "Spin–orbit coupling takes much of this crystal's gap, so these masses can be far off, which our tests don't cover."}}, "run_times": {"this_property": ["r²SCAN+rVV10 single point with band energies, 6 runs (20 atoms, 18 k-points): from 16 s (bands at 30 k-points) to 1.9 min (bands at 320 k-points) on 16 vCPUs, summing to 7.3 min.", "BoltzTraP2, band interpolation and Boltzmann transport (20 atoms, 7 bands, 722 irreducible k-points): 18 s on 4 vCPUs (AMD EPYC).", "Together these used 2.0 vCPU-hours."]}}